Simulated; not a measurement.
{"formula": "Ba3Sr2", "space_group": "R-3m", "property": "relaxed structure and formation energy", "method": {"name": "r²SCAN", "program": "dft", "known_error": "On alloys and other crystals with few anions or none in our tests, it missed measured formation enthalpies by 0.05 eV per atom and volumes by 1.5% on average. Its competing phases and elements may have used any of our builds. Put on one zero, their energies agreed within 0.13 meV per atom in nine of ten, but about one magnetic run in fifty ended in another state."}, "notes": ["A learned potential took the relaxation's first steps, and DFT finished it. No distortion of lower symmetry was looked for, except any that an order of spins or orbitals brings, so the crystal may be unstable against one.", "The hull is built from a list of measured and predicted phases of these elements, in the same method. Most of those were relaxed by a learned potential and then loosely by DFT, which in a few left the potential's cell as it was.", "The states at the Fermi level are averaged over about 0.1 eV.", "A label such as Ba1 counts that element's sites, in the structure's order.", "The formation energy is relative to bcc Ba and fcc Sr (ferromagnetic in r²SCAN, unlike the real metal; the moments lower that metal by about 8 meV per Sr atom).", "Our list of phases has no other structure of this formula, so none was compared."], "caution": "Some of these results are doubtful; see the notes after them.", "values": {"formation_energy_eV_per_atom": -0.004, "energy_above_hull_meV_per_atom": 13, "cohesive_energy_eV_per_atom": 1.94, "band_gap_eV": 0.0, "states_at_fermi_level_per_eV_per_atom": 1.13, "unenhanced_sommerfeld_coefficient_mJ_per_K2_per_mol_of_atoms": 2.65, "density_g_per_cm3": 3.03, "volume_Å3_per_atom": 64.36, "magnetic_order": "antiferromagnetic", "kind_of_order_is_decided_in_this_method": true, "net_moment_μB_per_formula_unit": 0.0, "dimensions_of_bonding": 3, "is_polar": false, "nearest_neighbours_Å": {"Ba–Sr": 4.44}, "neighbours": {"Ba1": "6 Sr at 4.45 Å and 6 Ba at 4.51 Å [cuboctahedron]", "Ba2": "3 Sr at 4.44 Å and 9 Ba (6 at 4.51 and 3 at 4.67 Å) [cuboctahedron]", "Sr": "6 Ba (3 at 4.44 and 3 at 4.45 Å) and 6 Sr at 4.51 Å [cuboctahedron]"}, "lowest_mixture_of_other_formulas": [{"formula": "Ba13Sr2", "space_group": "P-1", "share_of_atoms": 0.671, "formation_energy_eV_per_atom": -0.022, "structure_is_from": "Alexandria"}, {"formula": "BaSr17", "space_group": "C2/m", "share_of_atoms": 0.329, "formation_energy_eV_per_atom": -0.006, "structure_is_by_analogy": true}], "energy_above_that_mixture_meV_per_atom": 13}, "structure": {"cell": {"a": 4.507, "c": 54.888}, "sites": [["Ba", "3a", 0, 0, 0], ["Ba", "6c", 0, 0, 0.202], ["Sr", "6c", 0, 0, 0.3992]], "relaxed_in": "r²SCAN", "before_relaxation": {"source": "a calculated one from the Alexandria database", "space_group": "R-3m", "cell": {"a": 4.383, "c": 54.057}, "sites": [["Ba", "3a", 0, 0, 0], ["Ba", "6c", 0, 0, 0.2012], ["Sr", "6c", 0, 0, 0.3995]]}}, "notes_on_the_results": {"notes": ["The relaxed crystal is itself among the listed phases, one from Alexandria.", "DFT often gives a metal weak moments that the real one lacks, so this one's may not be real."]}, "run_times": {"relaxation_and_ground_state": ["The learned potential PET-MAD, first guess at the structure, which DFT may not use (5 atoms): 15 s on 4 vCPUs (AMD EPYC).", "r²SCAN single point, 4 runs: from 7 s (5 atoms, 128 k-points, light settings) to 24 s (10 atoms, 64 k-points, spin-polarised, light settings) on 4 vCPUs (AMD EPYC), summing to 68 s.", "r²SCAN single point, 2 runs (10 atoms, 64 k-points, spin-polarised, light settings): 18 to 24 s each on 16 vCPUs (AMD EPYC).", "r²SCAN relaxation, 5 runs (spin-polarised): from 27 s (5 atoms, 361 k-points, 4 steps) to 39 s (5 atoms, 361 k-points, 5 steps) on 16 vCPUs (AMD EPYC), summing to 2.7 min.", "r²SCAN single point with band energies (10 atoms, 169 k-points, bands at 63 k-points, spin-polarised): 50 s on 16 vCPUs (AMD EPYC).", "Together these used 73 vCPU-minutes."]}}